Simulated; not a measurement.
{"formula": "Pd4GeSi", "space_group": "Pnma", "property": "electric field gradients and quadrupole couplings", "method": {"name": "r²SCAN", "program": "our DFT code", "known_error": "In our tests on 74 crystals, 83 quadrupole couplings of various elements lay typically 10% from the measured ones, and within 25% four times in five, though small ones can be far off."}, "notes": ["The gradients are for atoms at rest. Vzz is the tensor's principal value of largest size. A coupling is the size of eQVzz/h, for the isotope's tabulated quadrupole moment Q (Stone, IAEA, INDC(NDS)-0833, 2021). A site's number counts its element's sites in the structure's order."], "caution": "Some of these results are doubtful; see the notes after them.", "structure": {"cell": {"a": 6.539, "b": 3.516, "c": 15.275}, "sites": [["Pd", "4c", 0.0095, 0.25, 0.0688], ["Pd", "4c", 0.0675, 0.25, 0.7882], ["Pd", "4c", 0.1109, 0.25, 0.3458], ["Pd", "4c", 0.1371, 0.25, 0.5473], ["Ge", "4c", 0.2447, 0.25, 0.1914], ["Si", "4c", 0.2524, 0.25, 0.9405]], "relaxed_in": "r²SCAN", "starting_structure": "a calculated one from the Alexandria database"}, "values": {"sites": {"Pd1": {"Vzz_1e21_V_per_m2": 2.76, "asymmetry": 0.86, "isotope": "105Pd", "quadrupole_coupling_size_MHz": 44.0, "highest_NQR_line_MHz": 11.9}, "Pd2": {"Vzz_1e21_V_per_m2": -2.09, "asymmetry": 0.74, "isotope": "105Pd", "quadrupole_coupling_size_MHz": 33.4, "highest_NQR_line_MHz": 9.23}, "Pd3": {"Vzz_1e21_V_per_m2": 2.2, "asymmetry": 0.93, "isotope": "105Pd", "quadrupole_coupling_size_MHz": 35.2, "highest_NQR_line_MHz": 9.41}, "Pd4": {"Vzz_1e21_V_per_m2": -3.7, "asymmetry": 0.4, "isotope": "105Pd", "quadrupole_coupling_size_MHz": 59.1, "highest_NQR_line_MHz": 17.2}, "Ge": {"Vzz_1e21_V_per_m2": 7.73, "asymmetry": 0.63, "Vzz_axis": "along b", "isotope": "73Ge", "quadrupole_coupling_size_MHz": 36.6, "highest_NQR_line_MHz": 5.9}, "Si": {"Vzz_1e21_V_per_m2": 0.83, "asymmetry": 0.27}}}, "ground_state": {"method": "r²SCAN", "program": "our DFT code", "energy_above_hull_meV_per_atom": 2, "magnetic_order": "none"}, "notes_on_the_results": {"notes": ["By Löwdin's projections, Ge's p orbital along the axis of Vzz holds 0.86 electrons, and the two across it 0.97 each on average. These counts move charge from anions to cations, so they compare only between sites with like neighbours, and to about 0.03 electron. In our tests an imbalance of under 0.2 electron followed the gradient poorly.", "The gradient at Pd1, Pd2, Pd3 and Pd4 is what is left of large parts that cancel. In our repeats of gradients over 0.3 × 10²¹ V/m² that passed our other checks, our DFT code's and VASP's sizes differed by over a quarter at 3 of 36 sites of Pd and 12 of 55 of Pt.", "At Pd1, Pd2, Pd3, Pd4 and Si, a coarser mesh of k-points may change the gradient by up to a quarter, or by 0.04 × 10²¹ V/m² where it is small.", "Where the asymmetry is near 1, Vzz's sign and axis say little."]}, "run_times": {"this_property": ["Our DFT code, r²SCAN single point with electric field gradients, 2 runs (24 atoms): 21 s (288 k-points) and 64 s (504 k-points) on 16 vCPUs (Intel Xeon).", "Our DFT code, r²SCAN single point (24 atoms, 288 k-points): 50 s on 16 vCPUs (Intel Xeon).", "Together these used 36 vCPU-minutes."]}}